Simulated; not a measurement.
{"conductor": "Mo (bcc)", "boundary": "Σ9 (114)[1-10] symmetric tilt boundary", "disorientation_deg": 38.9, "guest": "Ti", "series": ["The resistance that guests add to the Σ9 (114)[1-10] symmetric tilt boundary of Mo (bcc)", "The resistance that Ti adds to conductors' grain boundaries"], "method": "Landauer transmission at zero bias between two semi-infinite perfect crystals, from plane-wave PAW DFT in our DFT code, in r²SCAN, PBEsol and LAK (the meta-GGA of Lebeda, Aschebrock and Kümmel), all on one structure. The junction's potential comes from a slab of 66 atoms, with about 15 Å or more of each crystal, k-points that span 38 Å or more, a Gaussian smearing of 0.1 eV and no search for lower electronic states. Each crystal's potential comes from a bulk run of its own. The plane waves fade out smoothly around 450 eV in r²SCAN, 330 eV in PBEsol and 570 eV in LAK. The conductance per area, G, is averaged over the electrons' energies at 300 K, with the atoms at rest, and is summed over 1,315 inequivalent k-points in r²SCAN, which the program refined. With G₁ and G₂ the perfect crystals' ballistic conductances, the specific resistance is 1/G − (1/G₁ + 1/G₂)/2, a formula that takes the arriving electrons' directions to be randomised. 1 fΩ m² is 10⁻¹⁵ Ω m². Those sizes and methods are of the cell with 4.75 guests per nm². The clean boundary has the same cutoffs, in its own repeat.", "structure_found_by": "The clean boundary is flat, ordered and at 0 K. 4,079 trials on interatomic potentials, ranked by the learned potential PET-MAD, proposed its forms. r²SCAN relaxed the best in a periodic bicrystal, whose boundaries are about 14 Å apart, and this is the lowest that ended soundly, or the simplest that ties with it. It was then set between two perfect crystals at r²SCAN's lattice, which were held at the offset of that bicrystal's grains, and r²SCAN relaxed the 20 Å between them again, in a slab with about 7 Å or more of each. At 1.19 guests per nm², a learned potential proposed the guest's sites, r²SCAN relaxed 7 of them, and the lowest sound one was taken. Each denser cell starts from that site in a smaller repeat, with no new search, so it needn't be the lowest form at its coverage, and whether it would form wasn't calculated. Every cell was relaxed as a bicrystal with guests at one of its two boundaries, whose grains could part and slide, and then between perfect crystals as the clean one was. The guests are an ordered array, and not a random one. The dilute guest had no moment over 0.1 μB, so no cell has spin.", "tests": "On 15 ordered grain boundaries in 11 conductors, 25 Å of each crystal in the slab changed the resistance by at most 0.5%. Relaxing a region about 10 Å thicker around each of those boundaries changed its resistance by at most 2%. As a second code, SIESTA with TBtrans repeated 200 of our smaller ordered boundaries in PBEsol, on the same structures and by the same formula. Of those, 95 had a guest, and 183 were drawn at random. It gave no result on 2 more. Our DFT code's whole resistance differed from SIESTA's by a median 1.3%, and by at most 20%. In seven null tests, in which the guest was the host's own atom in a shaken supercell, the resistance came within 1.5% of the clean boundary's, and our margin for a real change is twice that. Without the refined run, what the guests add in the main method moved by a median 0.2% of the clean boundary's resistance, and by at most 3%, in 51 cells of 19 cases. A null test at copper's coherent twin was then 3.6% off, so without that run the margin is 7% at a boundary that reflects under a tenth.", "lab_check": "We found no usable measurement of what a known amount of an impurity adds to a boundary's resistance. On elemental metals' clean boundaries this method missed its lab check, as in earlier studies, since real polycrystals resisted up to several times as much.", "the_dilute_site": {"about": "In r²SCAN, PBEsol and RPBE, on r²SCAN's structures, scaled to each method's lattice, at a fixed length and at 0 K. A negative energy favours the boundary over the guest's lowest site in the bulk. In 20 tests, twice the area moved such an energy by about 0.04 eV on average (3 to 6% of the mean size), and by 0.2 eV at most. The lab check above isn't of these energies.", "sort": "in place of Mo", "distance_from_the_boundary's_plane_A": 0.13, "segregation_energy_eV": {"r²SCAN": -0.26, "PBEsol": -0.2, "RPBE": -0.26}}, "by_coverage": [{"guests_per_nm2": 1.19, "guests'_spacing_along_their_rows_and_between_those_A": [8.9, 9.4], "doubts": ["Some of these results are doubtful; see the notes after them."], "results": {"r²SCAN": {"specific_resistance_fOhm_m2": 0.876, "conductance_per_fOhm_m2": 0.5918, "perfect_crystal's_ballistic_conductance_per_fOhm_m2": 1.23, "percent_of_channels_reflected": 51.8, "program's_estimate_of_the_k_sum's_error_in_the_conductance_percent": 0.7}, "PBEsol": {"specific_resistance_fOhm_m2": 0.825, "conductance_per_fOhm_m2": 0.62, "perfect_crystal's_ballistic_conductance_per_fOhm_m2": 1.27, "percent_of_channels_reflected": 51.2, "program's_estimate_of_the_k_sum's_error_in_the_conductance_percent": 0.8}, "LAK": {"specific_resistance_fOhm_m2": 0.938, "conductance_per_fOhm_m2": 0.561, "perfect_crystal's_ballistic_conductance_per_fOhm_m2": 1.18, "percent_of_channels_reflected": 52.6, "program's_estimate_of_the_k_sum's_error_in_the_conductance_percent": 0.8}}, "clean_boundary's_specific_resistance_fOhm_m2": {"r²SCAN": 0.891, "PBEsol": 0.839, "LAK": 0.959}, "added_resistance_fOhm_m2": {"r²SCAN": -0.015, "PBEsol": -0.014, "LAK": -0.021}, "added_as_percent_of_the_clean": {"r²SCAN": -2, "PBEsol": -2, "LAK": -2}, "agreement": "The change is within our margin of 3% in every method.", "in_r²SCAN": {"guest's_neighbours_within_1.25_times_its_shortest_bonds_A": {"Mo": [2.7, 2.95, 3.03, 3.03, 3.06, 3.08, 3.08, 3.1, 3.1, 3.13, 3.16, 3.32, 3.32, 3.33, 3.33]}, "widening_over_the_clean_boundary_A": 0.01, "grains'_slide_from_the_start_A": 0.03, "largest_change_in_a_distance_under_3.5_A_from_the_start_A": 0.03, "guest's_Bader_charge_e": 1.31}, "notes_on_the_results": {"doubts": ["In r²SCAN and PBEsol and LAK this cell or the clean one lacks the second, refined self-consistent run, so their difference is less sure."]}}, {"guests_per_nm2": 2.37, "guests'_spacing_along_their_rows_and_between_those_A": [5.2, 8.1], "doubts": ["Some of these results are doubtful; see the notes after them."], "results": {"r²SCAN": {"specific_resistance_fOhm_m2": 0.869, "conductance_per_fOhm_m2": 0.5943, "perfect_crystal's_ballistic_conductance_per_fOhm_m2": 1.23, "percent_of_channels_reflected": 51.6, "program's_estimate_of_the_k_sum's_error_in_the_conductance_percent": 0.8}, "PBEsol": {"specific_resistance_fOhm_m2": 0.819, "conductance_per_fOhm_m2": 0.6217, "perfect_crystal's_ballistic_conductance_per_fOhm_m2": 1.27, "percent_of_channels_reflected": 50.9, "program's_estimate_of_the_k_sum's_error_in_the_conductance_percent": 0.8}, "LAK": {"specific_resistance_fOhm_m2": 0.93, "conductance_per_fOhm_m2": 0.5636, "perfect_crystal's_ballistic_conductance_per_fOhm_m2": 1.18, "percent_of_channels_reflected": 52.4, "program's_estimate_of_the_k_sum's_error_in_the_conductance_percent": 0.7}}, "clean_boundary's_specific_resistance_fOhm_m2": {"r²SCAN": 0.891, "PBEsol": 0.839, "LAK": 0.959}, "added_resistance_fOhm_m2": {"r²SCAN": -0.022, "PBEsol": -0.02, "LAK": -0.029}, "added_as_percent_of_the_clean": {"r²SCAN": -2, "PBEsol": -2, "LAK": -3}, "agreement": "The change is within our margin of 3% in some of the methods.", "in_r²SCAN": {"guest's_neighbours_within_1.25_times_its_shortest_bonds_A": {"Mo": [2.68, 2.96, 3.03, 3.03, 3.04, 3.05, 3.07, 3.1, 3.11, 3.15, 3.17, 3.31, 3.32, 3.32, 3.32]}, "widening_over_the_clean_boundary_A": 0.03, "grains'_slide_from_the_start_A": 0.16, "largest_change_in_a_distance_under_3.5_A_from_the_start_A": 0.38, "guest's_Bader_charge_e": 1.31}, "notes_on_the_results": {"doubts": ["In r²SCAN and PBEsol and LAK this cell or the clean one lacks the second, refined self-consistent run, so their difference is less sure."]}}, {"guests_per_nm2": 4.75, "guests'_spacing_along_their_rows_and_between_those_A": [4.5, 4.7], "doubts": ["Some of these results are doubtful; see the notes after them."], "results": {"r²SCAN": {"specific_resistance_fOhm_m2": 0.927, "conductance_per_fOhm_m2": 0.5744, "perfect_crystal's_ballistic_conductance_per_fOhm_m2": 1.23, "percent_of_channels_reflected": 53.3, "program's_estimate_of_the_k_sum's_error_in_the_conductance_percent": 0.7}, "PBEsol": {"specific_resistance_fOhm_m2": 0.88, "conductance_per_fOhm_m2": 0.5993, "perfect_crystal's_ballistic_conductance_per_fOhm_m2": 1.27, "percent_of_channels_reflected": 52.7, "program's_estimate_of_the_k_sum's_error_in_the_conductance_percent": 0.8}, "LAK": {"specific_resistance_fOhm_m2": 0.983, "conductance_per_fOhm_m2": 0.5476, "perfect_crystal's_ballistic_conductance_per_fOhm_m2": 1.19, "percent_of_channels_reflected": 53.8, "program's_estimate_of_the_k_sum's_error_in_the_conductance_percent": 0.7}}, "clean_boundary's_specific_resistance_fOhm_m2": {"r²SCAN": 0.891, "PBEsol": 0.839, "LAK": 0.959}, "added_resistance_fOhm_m2": {"r²SCAN": 0.037, "PBEsol": 0.041, "LAK": 0.024}, "added_as_percent_of_the_clean": {"r²SCAN": 4, "PBEsol": 5, "LAK": 3}, "agreement": "The change is within our margin of 3% in some of the methods.", "in_r²SCAN": {"guest's_neighbours_within_1.25_times_its_shortest_bonds_A": {"Mo": [2.68, 3.0, 3.01, 3.02, 3.02, 3.06, 3.06, 3.07, 3.07, 3.17, 3.17, 3.32, 3.32, 3.32, 3.32]}, "widening_over_the_clean_boundary_A": 0.04, "grains'_slide_from_the_start_A": 0.13, "largest_change_in_a_distance_under_3.5_A_from_the_start_A": 0.06, "guest's_Bader_charge_e": 1.31}, "notes_on_the_results": {"doubts": ["In r²SCAN and PBEsol and LAK this cell or the clean one lacks the second, refined self-consistent run, so their difference is less sure."]}}], "the_boundary": {"about": "In r²SCAN, for the clean boundary in the periodic bicrystal. A bond joins atoms within 3.8 Å. An atom is disturbed if its neighbours lie, as a root mean square, over a tenth of the shortest bond from their places in either grain.", "lattice_constants_A": [3.151, 3.151, 3.151], "energy_J_m2": 2.092, "excess_volume_A3_per_A2": 0.28, "repeat's_area_A2": 21.1, "the_boundary's_plane_is": "no mirror or glide plane", "disturbed_atoms_per_nm2": 28.5, "net_bonds_missing_per_nm2": 14.2, "shortest_distances_A": {"bicrystal": {"Mo–Mo": 2.55}, "bulk": {"Mo–Mo": 2.73}}}, "structure_at_4.75_guests_per_nm2": {"guest's_place_among_the_atoms_between_counted_from_0": 12, "repeat_in_the_plane_A": [[4.4559, 0.0, 0.0], [-2.2279, 4.7262, 0.0]], "lower_crystal": {"fills_the_heights_below_A": 3.953, "vectors_A": [[-4.4559, 0.0, 0.0], [-2.2279, -4.7262, 0.0], [2.2279, 2.1005, 0.7426]], "atoms_A": [["Mo", -1.114, 3.73, 6.552]]}, "atoms_between_A": [["Mo", 3.342, 2.15, 4.323], ["Mo", 1.114, 4.248, 5.059], ["Mo", 1.114, 1.624, 5.805], ["Mo", -1.114, 3.725, 6.54], ["Mo", 3.342, 1.095, 7.311], ["Mo", 1.114, 3.205, 8.031], ["Mo", 1.114, 0.582, 8.78], ["Mo", -1.114, 2.694, 9.498], ["Mo", 3.342, 0.033, 10.291], ["Mo", 1.114, 2.157, 10.99], ["Mo", -1.114, 4.201, 11.712], ["Mo", 3.342, 1.648, 12.389], ["Ti", 1.114, 3.701, 13.755], ["Mo", 1.114, 1.02, 13.759], ["Mo", 3.342, 1.655, 15.128], ["Mo", -1.114, 4.208, 15.807], ["Mo", 1.114, 2.166, 16.526], ["Mo", 3.342, 0.043, 17.227], ["Mo", -1.114, 2.704, 18.019], ["Mo", 1.114, 0.593, 18.737], ["Mo", 1.114, 3.217, 19.486], ["Mo", 3.342, 1.107, 20.206], ["Mo", -1.114, 3.738, 20.977], ["Mo", 1.114, 1.638, 21.711], ["Mo", 1.114, 4.264, 22.457], ["Mo", 3.342, 2.166, 23.193]], "upper_crystal": {"fills_the_heights_above_A": 23.564, "vectors_A": [[4.4559, 0.0, 0.0], [2.2279, 4.7262, 0.0], [-2.2279, -2.1005, 0.7426]], "atoms_A": [["Mo", 3.342, 1.121, 20.222]]}}, "run_times": ["r²SCAN relaxation between two leads, in our DFT code, 2 runs (44 atoms): 60 to 121 s each on 16 vCPUs (AMD EPYC, Intel Xeon).", "r²SCAN relaxation of a bicrystal and its third vector, in our DFT code (144 atoms): 248 s on 32 vCPUs (AMD EPYC).", "r²SCAN relaxation of a bicrystal and its third vector, in our DFT code (144 atoms): 19 s on one H200.", "r²SCAN relaxation between two leads, in our DFT code (176 atoms): 32 s on one H100.", "r²SCAN transmission in our DFT code, 2 runs (132 to 264 atoms): 172 to 282 s each on one H100.", "PBEsol transmission in our DFT code, 2 runs (132 to 264 atoms): 183 to 406 s each on one H100.", "LAK transmission in our DFT code, 2 runs (132 to 264 atoms): 236 to 372 s each on one H100.", "r²SCAN transmission in our DFT code, 2 runs (66 atoms): 941 to 1,651 s each on 16 vCPUs (Intel Xeon, Intel Xeon 6975P-C).", "PBEsol transmission in our DFT code, 2 runs (66 atoms): 948 to 1,576 s each on 16 vCPUs (Intel Xeon, Intel Xeon 6975P-C).", "LAK transmission in our DFT code, 2 runs (66 atoms): 818 to 4,161 s each on 16 vCPUs (AMD EPYC).", "r²SCAN relaxation of a bicrystal and its third vector, in our DFT code, 4 runs (36 to 72 atoms): 40 to 172 s each on 16 vCPUs (AMD EPYC).", "r²SCAN relaxation between two leads, in our DFT code (88 atoms): 269 s on 32 vCPUs (Intel Xeon)."]}